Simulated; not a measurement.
{"material": "amorphous Si₅₃B₄₇ oxynitride with 35% N", "family": "silicate glasses and oxynitrides", "design": {"base": "Si", "second": "B", "second_percent": 47, "third": null, "third_percent": 0, "fourth": null, "fourth_percent": 0, "nitrogen": 35}, "nominal_atomic_percent": {"B": 18.78, "N": 21.01, "O": 39.02, "Si": 21.18}, "method": "One cell of this glass, which learned potentials quenched from the melt and DFT then relaxed. One cell's values scatter about the glass's. Springs kept the hot anions from pairing. So fast a quench leaves more disorder than a real glass has, and the composition may really crystallise or unmix. VASP then calculated the cells in r²SCAN+rVV10 at one k-point, without spin. A cell counts as relaxed if no force is over 0.15 eV/Å. A learned potential proposes how the ions follow a strain or a field, and directions in which it slides are pinned. That can leave one cell's modulus a fifth too high. The moduli are Voigt's averages, an upper bound. Neighbours are counted within 1.32 times the cation's usual distance to its three nearest anions, and their means are over the cations. The mean bond length averages each kind of bond's median. The formation energy is from the elements' crystals and molecules, whose runs had their own cutoff and k-meshes, with no correction. The electrons' responses are plain r²SCAN's. The spectrum is of independent electrons on a finer mesh, with the empty bands raised by HSE06's shift. Tauc's line is fitted where α is 30,000 to 200,000 per cm, and no gap is given where it ends well below the cells' lowest transitions. The index is at 633 nm, from ε∞ in a finite field, with that spectrum's dispersion.", "check_against_measurements": {"summary": "Against measurements on dense films and bulk glasses of oxides and oxynitrides, this method's mean error, and its root-mean-square error in a change, were: density 1% low and 5% (45 cases); Young's modulus 18% low and 21% (29 cases); index 1% high and 3% (34 cases); dielectric constant κ 3% low and 37% (76 cases); Tauc gap 13% low and 23% (31 cases, and 1 with no value). Over amorphous materials of all sorts, they were 1% high and 2% for 50 bond lengths, and 1% high and 13% for 53 coordination numbers. No formation energy or thermal conductivity was compared.", "properties": {"density": {"bar": "met", "least_change_taken_as_resolved": "12%"}, "Young's modulus": {"bar": "missed, with an error in a change of 21% (23% among films), against a bar of 11% and 64% for predicting no change", "least_change_taken_as_resolved": "26%"}, "refractive index": {"bar": "missed, with an error in a change of 4.1% among films, against a bar of 3.5% and 19% for predicting no change", "least_change_taken_as_resolved": "7%"}, "dielectric constant κ": {"bar": "missed, with an error in a change of 37% (45% among films), against a bar of 15% and 90% for predicting no change", "least_change_taken_as_resolved": "57%"}, "Tauc gap": {"bar": "missed, with an error in a change of 23%, against a bar of 9% and 39% for predicting no change", "least_change_taken_as_resolved": "26%"}, "mean bond length": {"bar": "missed, with an error in a change of 2.7% among films, against a bar of 2% and 22% for predicting no change", "least_change_taken_as_resolved": "4%"}, "mean coordination number": {"bar": "missed, with an error in a change of 13% (15% among films), against a bar of 10% and 69% for predicting no change", "least_change_taken_as_resolved": "17%"}}}, "caution": "Some of these results are doubtful; see the notes after them.", "atoms_in_the_cell": {"B": 19, "N": 21, "O": 39, "Si": 21}, "density_g_per_cm3": 2.206, "youngs_modulus_gpa": 76.91, "mean_coordination": 3.45, "mean_bond_length_angstrom": 1.56, "formation_energy_ev_per_atom": -2.08, "static_dielectric_constant": 4.347, "refractive_index": 1.613, "bulk_modulus_gpa": 58.295, "shear_modulus_gpa": 30.04, "electronic_dielectric_constant": 2.554, "hse06_gap_between_levels_at_gamma_ev": 5.442, "failures": [], "structure_from_the_learned_potential": {"cubic_cell_side_angstrom": 10.905, "positions_angstrom": {"B": [[8.337, 5.93, 4.512], [1.825, 6.501, 3.451], [4.514, 9.771, 0.523], [6.881, 4.011, 9.111], [5.35, 3.429, 7.064], [5.368, 5.592, 8.265], [8.543, 3.799, 3.167], [5.064, 0.824, 9.956], [2.199, 1.498, 6.082], [4.129, 1.318, 1.297], [3.32, 4.659, 7.552], [6.557, 7.844, 7.791], [0.726, 8.784, 7.329], [2.688, 8.085, 0.407], [8.845, 1.446, 5.912], [7.694, 0.075, 2.395], [2.903, 8.91, 2.653], [8.793, 1.858, 1.637], [1.611, 4.175, 2.672]], "N": [[7.482, 8.705, 8.597], [0.78, 3.815, 3.823], [6.081, 4.343, 7.929], [9.949, 7.216, 9.431], [8.095, 9.844, 2.806], [9.408, 2.827, 2.49], [2.723, 7.55, 2.985], [10.135, 9.017, 7.328], [0.63, 6.49, 4.287], [3.948, 5.586, 8.49], [1.237, 9.666, 6.274], [3.416, 9.117, 1.258], [7.448, 1.347, 1.946], [3.401, 6.81, 0.314], [4.97, 2.563, 1.402], [1.359, 8.264, 10.761], [2.387, 5.339, 2.713], [2.436, 9.957, 3.554], [1.322, 2.281, 6.54], [9.085, 4.786, 4.068], [4.565, 0.313, 0.324]], "O": [[9.687, 8.85, 0.878], [1.49, 5.796, 9.734], [5.694, 8.395, 3.932], [8.166, 3.628, 9.096], [10.715, 4.623, 6.215], [9.865, 0.541, 5.905], [0.937, 10.428, 1.347], [5.78, 0.041, 9.077], [3.03, 0.62, 5.598], [1.375, 7.915, 8.116], [3.573, 4.24, 10.731], [5.57, 1.834, 3.891], [5.529, 9.063, 10.76], [7.246, 7.581, 1.837], [6.122, 6.724, 8.41], [0.646, 1.163, 3.215], [3.827, 8.985, 5.688], [7.174, 3.749, 2.891], [10.551, 10.344, 10.002], [5.841, 2.262, 6.526], [10.247, 9.152, 4.567], [9.072, 6.853, 5.28], [9.555, 7.413, 2.842], [5.819, 10.627, 5.485], [7.897, 10.452, 10.52], [4.831, 2.139, 9.649], [6.275, 4.145, 10.368], [7.06, 6.201, 4.158], [10.689, 3.388, 8.454], [9.109, 1.243, 8.906], [1.286, 3.274, 1.658], [6.17, 8.193, 6.539], [5.091, 6.224, 2.444], [4.053, 3.789, 6.762], [1.986, 4.658, 7.508], [3.03, 1.17, 2.053], [8.846, 2.53, 6.73], [9.542, 1.33, 0.63], [7.808, 1.284, 5.05]], "Si": [[4.916, 3.339, 10.781], [6.284, 7.121, 3.076], [6.246, 2.453, 2.545], [5.422, 9.059, 5.389], [8.626, 8.462, 2.037], [9.177, 8.302, 8.52], [0.742, 3.692, 7.161], [2.595, 9.939, 5.278], [0.713, 7.205, 9.488], [10.757, 4.929, 4.643], [3.085, 5.632, 10.013], [9.235, 2.732, 8.29], [6.669, 9.73, 9.747], [9.258, 0.388, 10.24], [6.197, 1.283, 5.286], [0.2, 9.421, 0.344], [1.778, 0.235, 2.515], [3.553, 6.389, 1.987], [0.189, 2.648, 2.757], [10.194, 7.566, 4.298], [10.467, 9.975, 5.938]]}}, "structure_relaxed_by_dft": {"cubic_cell_side_angstrom": 10.885, "positions_angstrom": {"B": [[8.317, 5.924, 4.525], [1.817, 6.482, 3.439], [4.507, 9.762, 0.517], [6.866, 4.014, 9.097], [5.354, 3.421, 7.046], [5.356, 5.579, 8.244], [8.523, 3.795, 3.178], [5.087, 0.826, 9.937], [2.198, 1.522, 6.083], [4.122, 1.323, 1.291], [3.316, 4.646, 7.527], [6.55, 7.829, 7.762], [0.75, 8.781, 7.331], [2.694, 8.066, 0.408], [8.826, 1.461, 5.898], [7.645, 0.063, 2.369], [2.898, 8.903, 2.645], [8.771, 1.849, 1.648], [1.603, 4.154, 2.654]], "N": [[7.473, 8.679, 8.57], [0.773, 3.801, 3.812], [6.072, 4.332, 7.913], [9.935, 7.198, 9.406], [8.085, 9.832, 2.797], [9.38, 2.821, 2.501], [2.697, 7.537, 2.949], [10.138, 9.016, 7.324], [0.633, 6.474, 4.29], [3.936, 5.568, 8.469], [1.252, 9.676, 6.28], [3.413, 9.106, 1.249], [7.42, 1.347, 1.935], [3.402, 6.789, 0.303], [4.957, 2.576, 1.403], [1.358, 8.239, 10.747], [2.386, 5.313, 2.701], [2.439, 9.943, 3.561], [1.263, 2.247, 6.535], [9.061, 4.776, 4.085], [4.583, 0.324, 0.326]], "O": [[9.677, 8.831, 0.874], [1.481, 5.767, 9.714], [5.672, 8.386, 3.905], [8.149, 3.622, 9.096], [10.684, 4.616, 6.22], [9.831, 0.54, 5.896], [0.934, 10.42, 1.345], [5.782, 0.041, 9.039], [3.038, 0.649, 5.591], [1.396, 7.897, 8.108], [3.544, 4.217, 10.702], [5.541, 1.825, 3.883], [5.512, 9.042, 10.715], [7.235, 7.553, 1.83], [6.105, 6.711, 8.369], [0.64, 1.152, 3.231], [3.83, 8.982, 5.697], [7.154, 3.752, 2.889], [10.541, 10.324, 9.976], [5.827, 2.235, 6.53], [10.247, 9.142, 4.565], [9.059, 6.853, 5.286], [9.539, 7.406, 2.844], [5.831, 10.605, 5.474], [7.887, 10.422, 10.501], [4.84, 2.141, 9.631], [6.247, 4.176, 10.347], [7.04, 6.204, 4.17], [10.676, 3.379, 8.463], [9.082, 1.242, 8.9], [1.261, 3.248, 1.637], [6.178, 8.172, 6.505], [5.075, 6.192, 2.453], [4.058, 3.794, 6.724], [1.98, 4.635, 7.48], [3.025, 1.166, 2.046], [8.832, 2.537, 6.729], [9.527, 1.316, 0.644], [7.792, 1.319, 5.026]], "Si": [[4.904, 3.344, 10.761], [6.268, 7.101, 3.066], [6.224, 2.457, 2.544], [5.422, 9.042, 5.369], [8.607, 8.447, 2.03], [9.166, 8.281, 8.494], [0.732, 3.678, 7.158], [2.606, 9.942, 5.278], [0.717, 7.183, 9.474], [10.737, 4.914, 4.644], [3.075, 5.615, 9.987], [9.218, 2.73, 8.292], [6.662, 9.706, 9.717], [9.248, 0.382, 10.229], [6.184, 1.284, 5.275], [0.21, 9.405, 0.341], [1.778, 0.236, 2.52], [3.542, 6.362, 1.973], [0.177, 2.631, 2.755], [10.184, 7.555, 4.301], [10.459, 9.969, 5.937]]}}, "notes_on_the_results": {"known_limit": "Over the 6 cells of amorphous Si₅₃B₄₇ oxynitride with 35% N, 10 of the 113 B atoms have only two neighbours. The learned potential's fast quench often leaves such atoms, so boron's coordination here, and the properties that depend on it, needn't be a real glass's."}, "run_times": ["melt and quench on the learned potential PET-MAD-S 1.6 (with VASP's single points, to correct its pressure), 6 runs (98 to 100 atoms): 5,910 to 6,148 s each on 4 vCPUs (AMD EPYC).", "r²SCAN+rVV10 relaxation in VASP, 6 runs (98 to 100 atoms): 202 to 415 s each on 16 vCPUs (AMD EPYC, Intel Xeon).", "r²SCAN response to a field in VASP, 4 runs (100 atoms): 627 to 1,106 s each on 16 vCPUs (AMD EPYC, Intel Xeon).", "r²SCAN+rVV10 force constants in VASP, 4 runs (100 atoms): 457 to 630 s each on 16 vCPUs (AMD EPYC).", "r²SCAN+rVV10 elastic constants in VASP, 6 runs (98 to 100 atoms): 526 to 1,227 s each on 16 vCPUs (AMD EPYC, Intel Xeon).", "HSE06 levels in VASP, 4 runs (100 atoms): 89 to 250 s each on 16 vCPUs (AMD EPYC, Intel Xeon).", "r²SCAN optical spectrum in VASP, 4 runs (100 atoms): 347 to 591 s each on 16 vCPUs (AMD EPYC)."]}